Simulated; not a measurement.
{"formula": "Y5Fe2Au", "space_group": "I4/mcm", "property": "plasma frequency and Fermi velocity", "method": {"name": "r²SCAN", "program": "The DFT code and BoltzTraP2 26.3.1", "known_error": "In our tests on 28 metals, its plasma frequencies missed the measured ones by 13% in the median and were mostly too high, most of all in the magnets Fe and FeSn, at 1.7 and 2.6 times the measured."}, "notes": ["BoltzTraP2 interpolated the bands from 330 irreducible k-points. The sums over the Fermi surface are at 300 K, without spin–orbit coupling. The plasma frequency is Drude's, unscreened. All electrons are taken to have one mean free path λ, which isn't calculated. Correlations that make electrons heavier are left out.", "These are the figures of the magnetic order that is given, and can change much with that order.", "The remaining notes are on the crystal's structure and ground state.", "r²SCAN puts the magnetic metals Cr, Fe and Co too low in energy beside many of their compounds, so one that has been made can seem unstable, most of all where that element is among its competing phases.", "r²SCAN can give a metal moments that are too large, or that the real one lacks, and can choose the wrong order."], "values": {"plasma_frequency_eV": 1.75, "rms_fermi_velocity_1e5_m_per_s": 1.99, "resistivity_times_mean_free_path_1e-16_ohm_m2": 36.6, "lowest_plasma_frequency_eV": 1.68, "highest_plasma_frequency_eV": 1.78, "resistivity_times_mean_free_path_along_best_axis_1e-16_ohm_m2": 34.7, "resistivity_times_mean_free_path_along_worst_axis_1e-16_ohm_m2": 41.3, "spin_polarisation_of_current_percent": 26}, "structure": {"cell": {"a": 7.357, "c": 14.636}, "sites": [["Y", "4c", 0, 0, 0], ["Y", "16l", 0.1765, 0.6765, 0.1434], ["Fe", "8h", 0.3917, 0.8917, 0], ["Au", "4a", 0, 0, 0.25]], "relaxed_in": "r²SCAN", "starting_structure": "a guess, made by putting other elements into a known structure and scaling its cell"}, "ground_state": {"method": "r²SCAN", "program": "dft", "energy_above_hull_meV_per_atom": 85, "magnetic_order": "ferromagnetic"}, "notes_on_the_results": {"notes": ["The plasma frequency is 1.78 eV in the ab plane and 1.68 along c, with a root mean square of 1.75.", "The resistivity times λ is 34.7 × 10⁻¹⁶ Ω m² in the ab plane and 41.3 along c, with a harmonic mean of 36.6.", "The mean plasma frequency is 1.39 eV for the majority spin and 1.06 eV for the minority spin, which add in squares. In these sums the two spins have 0.25 and 0.48 states per eV and atom, with root-mean-square velocities of 2.69 and 1.50 × 10⁵ m/s. With one relaxation time, the current's spin polarisation is 26%, in favour of the majority spin."]}, "run_times": {"this_property": ["r²SCAN single point with band energies, 7 runs (16 atoms, 256 k-points, spin-polarised): from 39 s (bands at 27 k-points) to 2.6 min (bands at 320 k-points) on 16 vCPUs, summing to 10 min.", "BoltzTraP2, band interpolation and Boltzmann transport, 4 runs (16 atoms, 22 bands): from 3 s (27 irreducible k-points) to 4 s (330 irreducible k-points) on 4 vCPUs (AMD EPYC), summing to 14 s.", "Together these used 2.8 vCPU-hours."]}}